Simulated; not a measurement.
{"series": "Core levels after a step on β-Si₃N₄(0001) with 6.0 NH₂ and 6.0 NH per nm²: M(NEtMe)₄ binds at N–H and loses NEtMe as HNEtMe", "what_changes": "the central atom M", "about": "These values are gathered from the members' own records, and the series may have further members that aren't given here. A pair of members is compared in the methods that have both. The methods disagree on it if two put it in opposite orders, each by more than any stated margin, and it's otherwise too close to tell if one is within that margin. Signs are counted likewise. A percentage is null where the mean size is within the margin. Agreement between methods doesn't show that they're right.", "quantities": [{"quantity": "N 1s binding energy from the clean face's vacuum level, in eV", "methods_and_checks": ["Plane-wave PAW DFT in VASP 6.6.1, as the difference of total energies with and without a core hole, corrected on a surface for the hole's periodic images. Each functional takes the same structure, which r²SCAN+rVV10 in our DFT code relaxed, mostly from a learned potential's proposal. Each element's binding energies are tied to one measured line, so the functionals' agreement on their size shows little, and it's their changes between members that test them. The runs have a frozen core, and on our test molecules r²SCAN's 2p shifts of Al, Si, P and S were on average 6 to 7% larger than all-electron PySCF's, by up to 0.6 eV, and some metals' were off by as large a share or more. A small shift whose initial- and final-state parts nearly cancel can be off by a larger one. A member with unlike atoms of an element gives the sort that its note names. Unless the quantity names an element, that atom can be of another element from one member to the next, as the one that binds comes first. Outside metals each face has its own zero, its vacuum level, so a change of binding energy between faces includes that of their potentials, and spectra wouldn't show it as it stands. Members can differ in their site and coverage, and their own records have the known errors."], "members": [{"member": "Hf", "note": "1s of N in C9H24HfN3, bonded to 2 C and Hf; its sort is unchecked against measurements", "r²SCAN": 401.28, "HSE06": 401.32, "PBEsol": 401.46}, {"member": "Zr", "note": "1s of N in C9H24N3Zr, bonded to 2 C and Zr; its own record has a doubt; its sort is unchecked against measurements", "r²SCAN": 401.19, "HSE06": 401.23, "PBEsol": 401.38}], "agreement": {"margin": 0.1, "all methods": {"on_each_member's_sign": {"agree": 2, "disagree": 0}, "on_each_pair's_order": {"agree": 0, "disagree": 0, "too_close_to_tell": 1}}, "HSE06 against r²SCAN": {"on_each_member's_sign": {"agree": 2, "disagree": 0}, "on_each_pair's_order": {"agree": 0, "disagree": 0, "too_close_to_tell": 1}, "mean_difference": 0.04, "mean_absolute_difference_as_percent_of_the_mean_size": 0.0, "mean_absolute_difference_in_changes_between_members_as_percent_of_their_mean_size": null}, "PBEsol against r²SCAN": {"on_each_member's_sign": {"agree": 2, "disagree": 0}, "on_each_pair's_order": {"agree": 0, "disagree": 0, "too_close_to_tell": 1}, "mean_difference": 0.185, "mean_absolute_difference_as_percent_of_the_mean_size": 0.0, "mean_absolute_difference_in_changes_between_members_as_percent_of_their_mean_size": null}}}, {"quantity": "C 1s binding energy from the clean face's vacuum level, in eV", "methods_and_checks": ["Plane-wave PAW DFT in VASP 6.6.1, as the difference of total energies with and without a core hole, corrected on a surface for the hole's periodic images. Each functional takes the same structure, which r²SCAN+rVV10 in our DFT code relaxed, mostly from a learned potential's proposal. Each element's binding energies are tied to one measured line, so the functionals' agreement on their size shows little, and it's their changes between members that test them. The runs have a frozen core, and on our test molecules r²SCAN's 2p shifts of Al, Si, P and S were on average 6 to 7% larger than all-electron PySCF's, by up to 0.6 eV, and some metals' were off by as large a share or more. A small shift whose initial- and final-state parts nearly cancel can be off by a larger one. A member with unlike atoms of an element gives the sort that its note names. Unless the quantity names an element, that atom can be of another element from one member to the next, as the one that binds comes first. Outside metals each face has its own zero, its vacuum level, so a change of binding energy between faces includes that of their potentials, and spectra wouldn't show it as it stands. Members can differ in their site and coverage, and their own records have the known errors."], "members": [{"member": "Hf", "note": "1s of C in C9H24HfN3, bonded to 2 H, N and C; its sort is unchecked against measurements", "r²SCAN": 289.44, "HSE06": 289.46, "PBEsol": 289.46}, {"member": "Zr", "note": "1s of C in C9H24N3Zr, bonded to 3 H and N; its own record has a doubt; its sort is unchecked against measurements", "r²SCAN": 289.18, "HSE06": 289.18, "PBEsol": 289.16}], "agreement": {"margin": 0.1, "all methods": {"on_each_member's_sign": {"agree": 2, "disagree": 0}, "on_each_pair's_order": {"agree": 1, "disagree": 0}}, "HSE06 against r²SCAN": {"on_each_member's_sign": {"agree": 2, "disagree": 0}, "on_each_pair's_order": {"agree": 1, "disagree": 0}, "mean_difference": 0.01, "mean_absolute_difference_as_percent_of_the_mean_size": 0.0, "mean_absolute_difference_in_changes_between_members_as_percent_of_their_mean_size": 7.7}, "PBEsol against r²SCAN": {"on_each_member's_sign": {"agree": 2, "disagree": 0}, "on_each_pair's_order": {"agree": 1, "disagree": 0}, "mean_difference": 0.0, "mean_absolute_difference_as_percent_of_the_mean_size": 0.0, "mean_absolute_difference_in_changes_between_members_as_percent_of_their_mean_size": 15.4}}}, {"quantity": "shift from the substrate's own line, of a surface atom that the species has changed, in eV", "methods_and_checks": ["Plane-wave PAW DFT in VASP 6.6.1, as the difference of total energies with and without a core hole, corrected on a surface for the hole's periodic images. Each functional takes the same structure, which r²SCAN+rVV10 in our DFT code relaxed, mostly from a learned potential's proposal. Each element's binding energies are tied to one measured line, so the functionals' agreement on their size shows little, and it's their changes between members that test them. The runs have a frozen core, and on our test molecules r²SCAN's 2p shifts of Al, Si, P and S were on average 6 to 7% larger than all-electron PySCF's, by up to 0.6 eV, and some metals' were off by as large a share or more. A small shift whose initial- and final-state parts nearly cancel can be off by a larger one. A member with unlike atoms of an element gives the sort that its note names. Unless the quantity names an element, that atom can be of another element from one member to the next, as the one that binds comes first. Outside metals each face has its own zero, its vacuum level, so a change of binding energy between faces includes that of their potentials, and spectra wouldn't show it as it stands. Members can differ in their site and coverage, and their own records have the known errors."], "members": [{"member": "Hf", "note": "1s of surface N bonded to H and Si, and to Hf of the species; its sort is unchecked against measurements", "r²SCAN": -0.15, "HSE06": -0.12, "PBEsol": -0.14}, {"member": "Zr", "note": "1s of surface N bonded to H and Si, and to Zr of the species; its own record has a doubt; its sort is unchecked against measurements", "r²SCAN": -0.24, "HSE06": -0.21, "PBEsol": -0.24}], "agreement": {"margin": 0.1, "all methods": {"on_each_member's_sign": {"agree": 2, "disagree": 0}, "on_each_pair's_order": {"agree": 0, "disagree": 0, "too_close_to_tell": 1}}, "HSE06 against r²SCAN": {"on_each_member's_sign": {"agree": 2, "disagree": 0}, "on_each_pair's_order": {"agree": 0, "disagree": 0, "too_close_to_tell": 1}, "mean_difference": 0.03, "mean_absolute_difference_as_percent_of_the_mean_size": 15.4, "mean_absolute_difference_in_changes_between_members_as_percent_of_their_mean_size": null}, "PBEsol against r²SCAN": {"on_each_member's_sign": {"agree": 2, "disagree": 0}, "on_each_pair's_order": {"agree": 0, "disagree": 0, "too_close_to_tell": 1}, "mean_difference": 0.005, "mean_absolute_difference_as_percent_of_the_mean_size": 2.6, "mean_absolute_difference_in_changes_between_members_as_percent_of_their_mean_size": null}}}]}